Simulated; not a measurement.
{"formula": "MnNiSb", "space_group": "F-43m", "property": "relaxed structure and ground state", "method": {"name": "optB86b-vdW", "program": "VASP 6.6.1", "in_general": "The crystal is relaxed with density functional theory in VASP, a plane-wave PAW code, using optB86b-vdW, a nonlocal van der Waals functional, with spin. DFT starts from a learned potential's guess (PET-MAD or PET-OMat) where that lies near the starting structure, and from the starting structure too where the guess goes far. A few collinear magnetic orders are tried wherever a moment survives, and the relaxation keeps the starting symmetry unless such an order lowers it. All this is at 0 K, for perfectly ordered crystals, without zero-point energy, spin–orbit coupling or a Hubbard U. VASP gives the energies, forces and stresses, and our own optimiser moves the atoms and the cell, with the stress corrected for the finite cutoff.", "caveats": ["This functional's exchange is a GGA's, which makes a magnetic insulator's gap far too narrow, or closes it. In our test rev-vdW-DF2 gave NiCl₂ 1.0 eV, where HSE06 gave 4.2."]}, "notes": ["This functional's exchange is a GGA's, which makes a magnetic insulator's gap far too narrow, or closes it. In our test rev-vdW-DF2 gave NiCl₂ 1.0 eV, where HSE06 gave 4.2."], "values": {"volume_Å3_per_atom": 16.84, "density_g_per_cm3": 7.74, "formation_energy_eV_per_atom": -0.167, "band_gap_eV": 0.0, "magnetic_order": "ferromagnetic", "net_spin_moment_μB_per_formula_unit": 4.0, "largest_atomic_spin_moment_μB": 3.59}, "structure": {"cell": {"a": 5.869}, "sites": [["Mn", "4a", 0, 0, 0], ["Ni", "4c", 0.25, 0.25, 0.25], ["Sb", "4b", 0.5, 0.5, 0.5]], "relaxed_in": "optB86b-vdW", "starting_structure": "a measured one from the Crystallography Open Database", "before_relaxation": {"space_group": "F-43m", "cell": {"a": 5.927}, "sites": [["Mn", "4a", 0, 0, 0], ["Ni", "4c", 0.25, 0.25, 0.25], ["Sb", "4b", 0.5, 0.5, 0.5]]}}, "measured": ["Measured at an unlisted temperature: a = 5.927 Å (Otto et al., Journal of Physics: Condensed Matter 1, 2341, 1989; COD 1538915). The relaxed volume is 2.9% smaller."], "notes_on_the_results": {"notes": ["Relaxed MnNiSb: space group F-43m, 3 atoms in the primitive cell, 16.84 Å³ per atom, 7.74 g/cm³", "Neighbours: Mn has 4 Ni at 2.54 Å and 6 Sb at 2.93 Å. Ni has 4 Mn at 2.54 Å and 4 Sb at 2.54 Å. Sb has 4 Ni at 2.54 Å and 6 Mn at 2.93 Å.", "Formation energy: −0.167 eV per atom, from antiferromagnetic γ-Mn (space group I4/mmm, not its usual form), ferromagnetic fcc Ni (space group Fm-3m) and rhombohedral Sb (space group R-3m).", "Magnetism: ferromagnetic, with a net moment of 4.00 μB per formula unit (μ₀M = 0.922 T). The moments within atomic spheres, whose radii are about 0.4 of each atom's shortest bond and so grow with it, are Mn 3.59, Ni 0.29, Sb −0.04 μB.", "This is the lowest state found from five collinear starts. On the structure relaxed from parallel spins, rougher runs with fewer k-points give the states these energies in meV per Mn, by the share of Mn–Mn pairs that are opposed: parallel, 0; 1/4 at 4.15 Å and half at 5.87 Å, +94; 2/3 at 4.15 Å and none at 5.87 Å, +186; 2/3 at 4.15 Å and 1/3 at 5.87 Å, +211. With each relaxed and with the full k-points, the best other state of short period lies 177 meV per Mn higher. An order that turns over less often, as with two layers up and two down, or unevenly, as with one spin in four, lies closer to parallel spins, at +94 meV per Mn in the rougher runs, but isn't counted as the best other state. The list leaves out further states, from +227 up.", "Band gap (optB86b-vdW): none, so it is a metal. The density of states at the Fermi level, averaged over about 0.1 eV, is 0.24 per eV per atom. Its spin polarisation is 100%, in favour of the majority spin. It is a half-metal: the minority spin has a gap of 0.51 eV, with the Fermi level 0.23 eV above the gap's lower edge."]}, "run_times": {"this_calculation": ["VASP, optB86b-vdW single point, 7 runs (spin-polarised): from 20 s (3 atoms, 5×5×5 k-mesh, light settings) to 7.8 min (12 atoms, 128 k-points, light settings) on 16 vCPUs, summing to 20 min.", "The learned potential PET-OMat, finite-difference Hessian to precondition DFT's relaxation, 3 runs: from 7 s (3 atoms) to 10 s (6 atoms) on 4 vCPUs (Intel Xeon), summing to 25 s.", "VASP, optB86b-vdW relaxation, 3 runs (spin-polarised): from 81 s (3 atoms, 7×7×7 k-mesh, 3 steps) to 5.4 min (3 atoms, 13×13×13 k-mesh, 6 steps) on 16 vCPUs, summing to 12 min.", "VASP, optB86b-vdW single point with band energies (3 atoms, 13×13×13 k-mesh, bands at 141 k-points, spin-polarised): 1.9 min on 16 vCPUs (Intel Xeon).", "Together these used 9.0 vCPU-hours."]}}